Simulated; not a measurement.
{"formula": "Cu12Sb4S13", "space_group": "I-43m", "property": "relaxed structure and ground state", "method": {"name": "LDA", "program": "dft", "in_general": "The crystal is relaxed with density functional theory in a plane-wave PAW code, using LDA, the local density approximation, with spin. DFT starts from a learned potential's guess (PET-MAD or PET-OMat) where that lies near the starting structure, and from the starting structure too where the guess goes far. A few collinear magnetic orders are tried wherever a moment survives, and the relaxation keeps the starting symmetry unless such an order lowers it. All this is at 0 K, for perfectly ordered crystals, without zero-point energy, spin–orbit coupling, a Hubbard U or long-range dispersion forces.", "caveats": ["Its PAW files were made for PBE, and in tests two programs' LDA formation energies typically differed by 0.01 eV per atom, and by 0.02 in oxides."]}, "values": {"volume_Å3_per_atom": 17.58, "density_g_per_cm3": 5.43, "formation_energy_eV_per_atom": -0.27, "band_gap_eV": 0.0, "magnetic_order": "none"}, "structure": {"cell": {"a": 10.065}, "sites": [["Cu", "12d", 0.25, 0.5, 0], ["Cu", "12e", 0.2226, 0, 0], ["Sb", "8c", 0.2229, 0.2229, 0.2229], ["S", "2a", 0, 0, 0], ["S", "24g", 0.1164, 0.1164, 0.6339]], "relaxed_in": "LDA", "starting_structure": "a measured one from the Crystallography Open Database", "before_relaxation": {"space_group": "I-43m", "cell": {"a": 10.329}, "sites": [["Cu", "12d", 0.25, 0.5, 0], ["Cu", "12e", 0.2178, 0, 0], ["Sb", "8c", 0.2313, 0.2313, 0.2313], ["S", "2a", 0, 0, 0], ["S", "24g", 0.116, 0.116, 0.6369]]}}, "measured": ["Measured at 295 K: a = 10.329 Å (Pfitzner et al., Acta Crystallographica B, 1997; COD 2101864). The relaxed volume is 7.5% smaller. In the measured cell, the relaxed fractional coordinates put every atom within 0.15 Å of its measured place."], "notes_on_the_results": {"notes": ["Relaxed Cu₁₂Sb₄S₁₃: space group I-43m, 29 atoms in the primitive cell, 17.58 Å³ per atom, 5.43 g/cm³", "Neighbours: Cu1 has 4 S at 2.24 Å [CuS₄ tetrahedron]. Cu2 has 3 S (2 at 2.20 and 1 at 2.24 Å), 4 Cu at 3.17 Å and 2 Sb at 3.17 Å [distorted CuS₃ trigonal plane]. Sb has 3 S at 2.46 Å and 3 Cu at 3.17 Å. S1 has 6 Cu at 2.24 Å. S2 has 3 Cu (1 at 2.20 and 2 at 2.24 Å) and 1 Sb at 2.46 Å.", "Formation energy: −0.270 eV per atom, from fcc Cu (space group Fm-3m), rhombohedral Sb (space group R-3m) and orthorhombic S₈ (space group Fddd).", "Magnetism: no moments. No lower state came from starting with parallel or opposed spins.", "Band gap (LDA): none, so it is a metal. Its Fermi level lies about 0.1 eV below a gap of about 1.0 eV, with 2 holes between them for every 29 atoms. The density of states at the Fermi level, averaged over about 0.1 eV, is 0.80 per eV per atom."]}, "run_times": {"this_calculation": ["LDA single point, 7 runs (29 atoms): from 18 s (4×4×4 k-mesh, light settings) to 5.2 min (4×4×4 k-mesh, spin-polarised, light settings) on 4 vCPUs (Intel Xeon), summing to 12 min.", "LDA single point, 4 runs (spin-polarised, light settings): from 25 s to 1.7 min (both of those: 58 atoms, 32 k-points) on 16 vCPUs, summing to 3.8 min.", "LDA relaxation (29 atoms, 5×5×5 k-mesh, 6 steps): 57 s on 16 vCPUs (AMD EPYC).", "LDA single point with band energies (29 atoms, 5×5×5 k-mesh, bands at 29 k-points): 27 s on 16 vCPUs (AMD EPYC).", "Together these used 2.2 vCPU-hours."]}}